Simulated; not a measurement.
{"material": "amorphous SiO₂/largely crystalline HfO₂ with an oxide layer of 50% Be and 50% Nb", "family": "dipole layers between amorphous silica and largely crystalline hafnia", "design": {"dopant": "Nb", "codopant": "Be", "share": 50}, "added_cations_1e14_per_cm2": {"Be": 3.63, "Nb": 3.63}, "method": "Learned potentials made this structure. NEP89 quenched the two films, and PET-MAD relaxed them, and then, with every mass set to 25 u, melted the middle of the stack at 5000 K, held it at 3200 K for 4.5 ps, cooled it to 1400 K in 9 ps and then to 100 K, and relaxed it. r²SCAN at 500 eV (PAW, Γ point, dipole correction) then relaxed it for up to 12 steps, towards 0.12 eV/Å. Atoms tagged 0 stayed where the potentials put them, and those tagged 2 moved as one body. The undoped stacks' and crystalline oxides' values were calculated beforehand in the DFT code, with the same PAW files. A threshold shift is the vacuum step of a blank, which is the same stack with a layer of HfO₂, less this stack's.", "check_against_measurements": "This method missed its check: for six elements, differences between mean shifts were 0.32 V off, where 0.25 was allowed and predicting no change gives 0.44. That supports a large change's direction, and not its size. The other quantities are unchecked. No measured shift was compared for Be. No measured shift was compared for Nb.", "limits": "There is no silicon channel, gate metal or fixed charge, and the layer was put at the interface by hand. The potentials have no explicit long-range electrostatics. PET-MAD's energies favour large dipoles more than r²SCAN's do, so it probably exaggerates differences between layers. The slab's free faces can set its gap. The melt's height is fixed by an assumed volume for each oxide, which the added thickness mostly repeats.", "note": "This is one small glass. Its step scatters from glass to glass by 0.6 to 1.2 V, depending on the layer, so only the mean of many is a prediction. A state's shares are as the DFT code divides it among the atoms, and another division would give other shares.", "zero_of_the_shifts": "The blank only adds HfO₂ to HfO₂, which should shift nothing, yet its vacuum step lies 0.26 ± 0.05 V from that of the stack with no layer, for an unknown cause. So the zero of these shifts is unsure by about that much, and those from the blank were mostly more negative than the measured ones. This layer's mean shift is negative from the blank and positive from the stack with no layer, so the calculation doesn't show which way it moves a threshold.", "threshold_shift_of_all_cells_V": {"mean": -0.103, "standard_error": 0.074, "cells": 126, "mean_from_the_stack_with_no_layer": 0.166}, "r2SCAN": {"vacuum_step_hafnia_less_silica_eV": -2.283, "slab_gap_eV": 3.31, "highest_filled_state_shares": {"O": 0.95, "Si": 0.03, "Hf": 0.01, "Nb": 0.0, "Be": 0.02}, "lowest_empty_state_shares": {"O": 0.33, "Si": 0.0, "Hf": 0.07, "Nb": 0.59, "Be": 0.01}, "threshold_shift_V": 0.992, "largest_force_left_eV_per_angstrom": 0.088, "dopants": {"Be": {"effective_coordination_number": 3.35, "oxygen_bond_angstrom": 1.578, "share_of_its_oxygens_on_Si": 0.38, "share_of_its_oxygens_on_Hf": 0.62}, "Nb": {"effective_coordination_number": 4.57, "oxygen_bond_angstrom": 1.91, "share_of_its_oxygens_on_Si": 0.11, "share_of_its_oxygens_on_Hf": 0.74}}, "Si_O_Si_bridges": 44, "oxygens_on_one_Si": 8, "O_O_bonds": 0}, "structure_from_the_learned_potentials": {"cell_angstrom": [10.5, 10.5, 29.0], "elements": "O Si O Si O O O Si Si Si Si O O O O O O O Si O O O O O O O O Si Si O O O Si Si Si Si O O O O O Si O Si Si O O Si O O O Si Si Si O O Si O O O O O O O O O O Si Si O O Si O O O Hf Hf O O O O Hf Hf O O Hf O O O Hf Hf O Hf O O O O O O Hf Hf Hf O Hf Hf O O O O O O O O O Hf Hf Hf O O O O Hf Hf O O O Hf O O Hf O Hf Hf O Hf O O O O Hf O O O O O Nb O O O O O Be Be O O O Nb Be O O O Nb O Be O Nb", "tags": "0001110010001000011100110010001011000011000011100001111111001111101111101221112211222212211111211122221112111111111222212222221111212121221222221111111111111111111111", "positions_angstrom": [[5.39, 8.342, 5.93], [2.246, 3.444, 6.014], [2.34, 6.485, 7.998], [3.562, 9.074, 10.913], [9.116, 5.311, 10.766], [5.872, 9.547, 13.705], [1.194, 2.421, 5.297], [0.856, 8.887, 6.513], [7.823, 4.528, 10.182], [4.861, 2.137, 6.629], [2.404, 6.354, 6.369], [0.125, 1.775, 7.622], [9.613, 9.411, 10.6], [1.341, 10.381, 6.075], [5.27, 7.155, 8.246], [6.27, 3.005, 6.641], [5.158, 4.375, 8.489], [5.784, 2.356, 10.308], [2.608, 1.616, 10.854], [5.942, 7.216, 12.417], [3.773, 2.955, 5.722], [7.704, 4.504, 8.525], [10.457, 8.014, 12.724], [3.96, 5.724, 11.546], [3.962, 6.274, 6.0], [1.108, 8.76, 8.11], [2.443, 8.115, 10.219], [6.443, 4.4, 7.494], [5.823, 9.786, 6.544], [7.312, 9.922, 5.955], [7.533, 0.428, 10.296], [1.628, 7.661, 5.774], [5.592, 5.703, 11.935], [7.087, 1.777, 11.039], [0.986, 2.712, 8.602], [5.941, 8.342, 9.102], [6.418, 5.698, 6.502], [5.719, 9.681, 8.173], [3.292, 0.153, 10.63], [0.266, 0.141, 12.633], [4.353, 1.982, 8.18], [0.433, 1.247, 6.118], [5.031, 0.62, 6.071], [8.786, 10.09, 6.508], [9.808, 9.366, 12.228], [5.016, 8.648, 10.363], [3.697, 8.774, 12.502], [1.553, 7.498, 9.012], [9.752, 8.802, 6.245], [9.444, 0.815, 5.656], [1.853, 4.984, 5.679], [2.578, 5.329, 12.315], [0.133, 5.185, 10.249], [5.019, 8.218, 13.314], [1.366, 1.713, 9.825], [2.077, 6.457, 13.422], [7.142, 0.018, 13.544], [3.191, 1.057, 17.022], [0.121, 3.906, 9.249], [8.699, 10.322, 8.123], [7.512, 8.352, 9.47], [6.504, 5.354, 10.638], [5.93, 4.584, 12.997], [0.344, 6.628, 9.567], [3.424, 2.995, 10.383], [2.088, 3.343, 7.613], [1.311, 4.989, 11.363], [8.383, 9.75, 9.606], [4.683, 3.031, 9.355], [8.078, 3.041, 10.831], [6.893, 1.326, 12.594], [5.295, 6.881, 6.644], [5.956, 5.825, 18.002], [7.679, 0.582, 23.699], [7.35, 9.332, 21.886], [3.377, 5.831, 15.092], [7.132, 7.5, 17.944], [0.674, 7.537, 19.978], [10.119, 0.587, 23.648], [4.822, 9.338, 21.69], [1.362, 9.603, 18.168], [1.72, 4.092, 18.251], [0.988, 4.082, 22.175], [2.428, 4.081, 23.701], [4.869, 7.586, 23.648], [8.824, 5.832, 23.275], [5.713, 4.078, 19.971], [7.678, 4.082, 23.703], [2.101, 2.332, 21.887], [9.638, 2.187, 19.624], [7.217, 3.921, 17.909], [1.039, 10.098, 15.354], [4.023, 2.729, 16.066], [0.194, 8.051, 16.894], [2.429, 0.581, 23.701], [8.745, 7.75, 19.168], [6.068, 7.558, 20.043], [8.788, 0.408, 19.944], [7.351, 2.333, 21.888], [3.573, 5.831, 23.276], [3.574, 9.33, 23.275], [6.238, 4.083, 22.176], [7.821, 3.255, 16.087], [9.703, 5.756, 19.578], [9.96, 9.466, 19.502], [2.101, 9.332, 21.886], [6.094, 9.138, 17.9], [6.026, 0.648, 20.061], [10.043, 1.865, 15.049], [0.565, 4.17, 20.026], [3.664, 7.927, 19.169], [4.709, 2.44, 14.213], [2.982, 4.23, 13.443], [2.886, 5.567, 19.004], [4.854, 2.216, 19.578], [0.987, 0.582, 22.175], [8.824, 2.332, 23.276], [10.119, 4.087, 23.645], [10.073, 2.339, 21.691], [9.563, 10.48, 17.219], [7.679, 7.582, 23.7], [0.988, 7.582, 22.173], [8.824, 9.332, 23.275], [2.428, 7.58, 23.699], [10.072, 9.341, 21.689], [10.072, 5.841, 21.689], [4.73, 5.99, 19.583], [2.967, 2.758, 19.125], [2.598, 4.125, 16.459], [1.933, 7.43, 18.243], [2.101, 5.831, 21.886], [5.047, 9.385, 19.541], [6.238, 7.582, 22.175], [4.926, 4.554, 15.485], [6.238, 0.581, 22.174], [3.572, 0.368, 19.578], [7.351, 5.831, 21.889], [10.12, 7.587, 23.646], [2.632, 6.901, 16.522], [3.574, 2.331, 23.277], [4.823, 2.338, 21.692], [4.868, 4.086, 23.648], [4.869, 0.584, 23.647], [4.822, 5.841, 21.691], [8.21, 2.093, 18.135], [2.109, 0.891, 18.476], [5.448, 2.734, 17.674], [8.501, 5.594, 17.661], [10.28, 6.183, 14.7], [8.096, 7.627, 16.162], [0.45, 5.754, 17.909], [3.208, 2.639, 13.514], [0.582, 6.958, 13.548], [8.388, 9.668, 12.98], [8.522, 4.061, 19.63], [2.376, 2.07, 14.83], [9.647, 6.63, 16.329], [0.314, 9.636, 16.685], [0.627, 2.283, 18.09], [4.535, 7.336, 14.569], [2.354, 1.785, 12.45], [0.999, 0.972, 14.191], [0.771, 0.664, 20.076], [5.407, 3.847, 14.149], [7.477, 0.578, 15.075], [8.611, 1.502, 16.24]]}, "structure_after_r2SCAN": {"cell_angstrom": [10.5, 10.5, 29.0], "elements": "O Si O Si O O O Si Si Si Si O O O O O O O Si O O O O O O O O Si Si O O O Si Si Si Si O O O O O Si O Si Si O O Si O O O Si Si Si O O Si O O O O O O O O O O Si Si O O Si O O O Hf Hf O O O O Hf Hf O O Hf O O O Hf Hf O Hf O O O O O O Hf Hf Hf O Hf Hf O O O O O O O O O Hf Hf Hf O O O O Hf Hf O O O Hf O O Hf O Hf Hf O Hf O O O O Hf O O O O O Nb O O O O O Be Be O O O Nb Be O O O Nb O Be O Nb", "tags": "0001110010001000011100110010001011000011000011100001111111001111101111101221112211222212211111211122221112111111111222212222221111212121221222221111111111111111111111", "positions_angstrom": [[5.39, 8.342, 5.93], [2.246, 3.444, 6.014], [2.34, 6.485, 7.998], [3.558, 9.079, 10.901], [9.104, 5.32, 10.758], [5.828, 9.573, 13.659], [1.194, 2.421, 5.297], [0.856, 8.887, 6.513], [7.809, 4.54, 10.179], [4.861, 2.137, 6.629], [2.404, 6.354, 6.369], [0.125, 1.775, 7.622], [9.592, 9.43, 10.578], [1.341, 10.381, 6.075], [5.27, 7.155, 8.246], [6.27, 3.005, 6.641], [5.158, 4.375, 8.489], [5.769, 2.375, 10.295], [2.606, 1.626, 10.836], [5.915, 7.217, 12.447], [3.773, 2.955, 5.722], [7.704, 4.504, 8.525], [10.467, 8.114, 12.701], [3.94, 5.773, 11.541], [3.962, 6.274, 6.0], [1.108, 8.76, 8.11], [2.44, 8.115, 10.218], [6.443, 4.4, 7.494], [5.823, 9.786, 6.544], [7.312, 9.922, 5.955], [7.511, 0.44, 10.281], [1.628, 7.661, 5.774], [5.569, 5.711, 11.937], [7.07, 1.793, 11.011], [0.986, 2.712, 8.602], [5.941, 8.342, 9.102], [6.418, 5.698, 6.502], [5.719, 9.681, 8.173], [3.296, 0.164, 10.641], [0.189, 0.253, 12.547], [4.353, 1.982, 8.18], [0.433, 1.247, 6.118], [5.031, 0.62, 6.071], [8.786, 10.09, 6.508], [9.775, 9.435, 12.195], [5.017, 8.655, 10.366], [3.664, 8.768, 12.488], [1.553, 7.498, 9.012], [9.752, 8.802, 6.245], [9.444, 0.815, 5.656], [1.853, 4.984, 5.679], [2.549, 5.38, 12.29], [0.116, 5.194, 10.229], [4.983, 8.236, 13.308], [1.365, 1.708, 9.816], [2.009, 6.503, 13.398], [7.088, 0.045, 13.498], [2.951, 1.191, 16.955], [0.121, 3.906, 9.249], [8.699, 10.322, 8.123], [7.506, 8.353, 9.479], [6.494, 5.369, 10.646], [5.886, 4.588, 12.997], [0.331, 6.637, 9.556], [3.414, 3.007, 10.369], [2.088, 3.343, 7.613], [1.29, 5.01, 11.35], [8.361, 9.759, 9.591], [4.672, 3.039, 9.341], [8.067, 3.054, 10.831], [6.847, 1.352, 12.562], [5.295, 6.881, 6.644], [5.647, 6.026, 17.868], [7.285, 0.802, 23.569], [6.957, 9.552, 21.755], [3.253, 5.949, 15.081], [6.803, 7.704, 17.721], [0.305, 7.738, 19.837], [9.726, 0.807, 23.518], [4.429, 9.558, 21.559], [1.102, 9.783, 18.068], [1.425, 4.312, 18.122], [0.595, 4.302, 22.044], [2.034, 4.301, 23.571], [4.476, 7.806, 23.517], [8.431, 6.052, 23.144], [5.326, 4.303, 19.879], [7.285, 4.302, 23.573], [1.708, 2.552, 21.756], [9.33, 2.415, 19.48], [6.928, 4.106, 17.677], [0.851, 10.314, 15.313], [3.811, 2.853, 16.007], [-0.072, 8.243, 16.754], [2.035, 0.801, 23.57], [8.388, 7.954, 18.976], [5.726, 7.777, 19.919], [8.452, 0.639, 19.803], [6.957, 2.553, 21.757], [3.18, 6.051, 23.145], [3.181, 9.55, 23.144], [5.845, 4.303, 22.045], [7.559, 3.394, 15.879], [9.361, 5.972, 19.423], [9.596, 9.695, 19.316], [1.707, 9.552, 21.756], [5.739, 9.318, 17.741], [5.681, 0.851, 19.934], [9.849, 2.022, 14.896], [0.213, 4.374, 19.885], [3.34, 8.133, 19.052], [4.596, 2.486, 14.218], [2.954, 4.293, 13.419], [2.552, 5.776, 18.927], [4.514, 2.426, 19.478], [0.594, 0.802, 22.045], [8.431, 2.552, 23.146], [9.726, 4.307, 23.514], [9.68, 2.559, 21.56], [9.35, 10.66, 17.179], [7.286, 7.802, 23.57], [0.595, 7.802, 22.042], [8.43, 9.552, 23.145], [2.035, 7.8, 23.568], [9.679, 9.561, 21.558], [9.679, 6.061, 21.559], [4.417, 6.203, 19.456], [2.633, 2.955, 19.007], [2.415, 4.305, 16.393], [1.626, 7.628, 18.116], [1.707, 6.05, 21.756], [4.716, 9.585, 19.4], [5.845, 7.802, 22.044], [4.804, 4.636, 15.471], [5.844, 0.801, 22.044], [3.229, 0.575, 19.505], [6.958, 6.051, 21.758], [9.726, 7.807, 23.515], [2.42, 7.062, 16.443], [3.18, 2.551, 23.146], [4.43, 2.558, 21.562], [4.475, 4.306, 23.517], [4.476, 0.804, 23.516], [4.429, 6.061, 21.56], [7.969, 2.315, 17.953], [1.798, 1.094, 18.356], [5.201, 2.876, 17.606], [8.202, 5.782, 17.453], [10.125, 6.288, 14.618], [7.828, 7.826, 15.969], [0.134, 5.946, 17.756], [3.127, 2.702, 13.478], [0.515, 7.016, 13.512], [8.359, 9.708, 12.973], [8.168, 4.284, 19.454], [2.196, 2.242, 14.771], [9.38, 6.824, 16.172], [0.094, 9.818, 16.61], [0.332, 2.502, 17.924], [4.487, 7.406, 14.596], [2.312, 1.826, 12.42], [0.851, 1.133, 14.095], [0.423, 0.887, 19.931], [5.318, 3.893, 14.157], [7.364, 0.626, 15.03], [8.435, 1.688, 16.106]]}, "run_times": ["melt and quench of 2 cells with the learned potential PET-MAD, 64 runs (166 atoms): 3,505 to 8,430 s each on 4 vCPUs (AMD EPYC).", "r²SCAN relaxation, 128 runs (166 atoms): 115 to 928 s each on 16 vCPUs (AMD EPYC, Intel Xeon).", "HSE06 single point, 4 runs (166 atoms): 408 to 660 s each on 16 vCPUs (AMD EPYC, Intel Xeon)."]}